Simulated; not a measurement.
{"formula": "Na2PuSbSe4", "space_group": "P2/m", "property": "magnetic ground state among collinear orders", "method": {"name": "r²SCAN+rVV10", "program": "dft", "known_error": "On compounds of Ce, Yb and the actinides in our tests, it told rightly whether a magnet has a net moment or is an antiferromagnet in 29 of 41, and gave moments to 30 of 43 that have no magnetic order."}, "notes": ["The moments are spins alone, and a site's is that within a sphere whose radius is about 0.4 of its atom's shortest bond.", "A label such as Se1 counts that element's sites, in the structure's order.", "A partly filled 5f shell has several states in r²SCAN, and a calculation can end in one that is up to 0.1 eV per atom above the lowest, with another gap and another ranking of the magnetic orders.", "The moments on plutonium are the spins alone, without the orbital moment, which opposes the spin and is usually as large or larger. The real moments on plutonium, and their order, may be quite different, or they may vanish. With five 5f electrons plutonium's real moment is about 1 μB at most, and with six it is zero, so a larger spin here doesn't mean a larger real moment.", "r²SCAN puts the filled 5f levels of plutonium too high and the empty ones too low, so the real gap may be much wider than r²SCAN's.", "The ground state leaves out spin–orbit coupling, which may narrow its gap."], "caution": "Some of these results are doubtful; see the notes after them.", "values": {"magnetic_order": "ferromagnetic", "kind_of_order_is_decided_in_this_method": false, "net_moment_μB_per_formula_unit": 5.0, "magnetisation_T": 0.28, "site_moments_μB": {"Pu": 4.82, "Se1": -0.05}}, "structure": {"cell": {"a": 7.262, "b": 4.163, "c": 7.273, "beta": 109.34}, "sites": [["Na", "1a", 0, 0, 0], ["Na", "1e", 0.5, 0.5, 0], ["Pu", "1f", 0, 0.5, 0.5], ["Sb", "1g", 0.5, 0, 0.5], ["Se", "2m", 0.2492, 0, 0.7352], ["Se", "2n", 0.2583, 0.5, 0.2625]], "relaxed_in": "r²SCAN+rVV10", "starting_structure": "a calculated one from the Alexandria database"}, "ground_state": {"method": "r²SCAN+rVV10", "program": "dft", "energy_above_hull_meV_per_atom": 14}, "notes_on_the_results": {"notes": ["By their coarse meshes of k-points, the list's energies can be several meV off.", "The magnetic order is undecided, since the lowest states are too close to rank with confidence. One of them has opposed spins and no net moment, and the values are for another.", "This is the lowest state found from nine collinear starts. The list's distances and energies, per Pu, are from rougher runs with fewer k-points, on the structure relaxed from parallel spins. With the two compared states relaxed and with the full k-points, the best other state lies 0.3 meV per Pu higher. The gap depends on the order: in r²SCAN+rVV10 and on the same k-points, another state, with opposed spins and no net moment, has a gap that is 0.09 eV wider. The list leaves out further states, from −1.6 up.", "Its bands and formation energy have no values with spin–orbit coupling, since the further runs for that didn't find the crystal's gap again, even without the coupling.", "The sizes of their spin moments in μB with the coupling, and in brackets without it, are: Pu 4.63 (4.81), net 4.85 (5.00) per formula unit."]}}